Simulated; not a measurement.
{"formula": "Y2ScPt7P3", "space_group": "I-4m2", "property": "plasma frequency and Fermi velocity", "method": {"name": "r²SCAN", "program": "The DFT code and BoltzTraP2 26.3.1", "known_error": "In our tests on 28 metals, its plasma frequencies missed the measured ones by 13% in the median and were mostly too high, most of all in the magnets Fe and FeSn, at 1.7 and 2.6 times the measured."}, "notes": ["BoltzTraP2 interpolated the bands from 106 irreducible k-points. The sums over the Fermi surface are at 300 K, without spin–orbit coupling. The plasma frequency is Drude's, unscreened. All electrons are taken to have one mean free path λ, which isn't calculated. Correlations that make electrons heavier are left out."], "values": {"plasma_frequency_eV": 3.19, "rms_fermi_velocity_1e5_m_per_s": 4.36, "resistivity_times_mean_free_path_1e-16_ohm_m2": 23.8, "lowest_plasma_frequency_eV": 1.91, "highest_plasma_frequency_eV": 3.67, "resistivity_times_mean_free_path_along_best_axis_1e-16_ohm_m2": 18.0, "resistivity_times_mean_free_path_along_worst_axis_1e-16_ohm_m2": 65.5}, "structure": {"cell": {"a": 4.063, "c": 26.842}, "sites": [["Y", "4e", 0, 0, 0.167], ["Sc", "2a", 0, 0, 0], ["Pt", "2b", 0, 0, 0.5], ["Pt", "4e", 0, 0, 0.291], ["Pt", "4f", 0, 0.5, 0.0747], ["Pt", "4f", 0, 0.5, 0.5753], ["P", "2c", 0, 0.5, 0.25], ["P", "4e", 0, 0, 0.3775]], "relaxed_in": "r²SCAN", "starting_structure": "a calculated one, made by putting other elements into a structure from the Materials Project or the Crystallography Open Database and relaxing it with the learned potential PET-OMat"}, "ground_state": {"method": "r²SCAN", "program": "dft", "energy_above_hull_meV_per_atom": 0, "magnetic_order": "none"}, "notes_on_the_results": {"notes": ["The plasma frequency is 3.67 eV in the ab plane and 1.91 along c, with a root mean square of 3.19. On their own k-mesh, these sums have 0.35 states per eV and atom at the Fermi level.", "The resistivity times λ is 18.0 × 10⁻¹⁶ Ω m² in the ab plane and 65.5 along c, with a harmonic mean of 23.8."]}, "run_times": {"this_property": ["r²SCAN single point with band energies (13 atoms, 200 k-points, bands at 45 k-points): 27 s on 4 vCPUs (AMD EPYC).", "r²SCAN single point with band energies, 2 runs (13 atoms, 200 k-points): 19 s (bands at 106 k-points) and 49 s (bands at 320 k-points) on 16 vCPUs (AMD EPYC).", "BoltzTraP2, band interpolation and Boltzmann transport, 2 runs (13 atoms, 5 bands): 3 s (45 irreducible k-points) and 4 s (106 irreducible k-points) on 4 vCPUs (Intel Xeon).", "Together these used 20 vCPU-minutes."]}}